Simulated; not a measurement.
{"material": "amorphous Ga₂₆Sb₂₀Te₅₄", "family": "selector and phase-change alloys", "design": {"base": "Te", "second": "Sb", "second_percent": 20, "third": "Ga", "third_percent": 26, "fourth": null, "fourth_percent": 0}, "nominal_atomic_percent": {"Ga": 26.0, "Sb": 20.0, "Te": 54.0}, "method": "One cell of this glass, which learned potentials quenched from the melt and DFT then relaxed. One cell's values scatter about the glass's. The melts were cooled under a load, which was chosen to bring six trial glasses near their measured densities. So fast a quench leaves more disorder than a real glass has, and the composition may really crystallise or unmix. VASP then calculated the cells in r²SCAN+rVV10 at one k-point, without spin. A cell counts as relaxed if no force is over 0.15 eV/Å. A learned potential proposes how the ions follow a strain or a field, and directions in which it slides are pinned. That can leave one cell's modulus a fifth too high. The moduli are Voigt's averages, an upper bound. Neighbours are counted within 0.4 Å of the sum of their covalent radii but not across four-membered rings, and their means are over the atoms. The mean bond length averages each kind of bond's median. The formation energy is from the elements' crystals and molecules, whose runs had their own cutoff and k-meshes, with no correction. The electrons' responses are plain r²SCAN's. The spectrum is of independent electrons on a finer mesh, with the empty bands raised by HSE06's shift. Tauc's line is fitted where α is 100,000 to 400,000 per cm. The index is at 1550 nm, from that spectrum alone. The index leaves out the defects' absorption, below the Tauc gap or under 0.25 eV in r²SCAN. A nearly gapless cell's index can be a fifth from the others'.", "check_against_measurements": {"summary": "Against measurements on chalcogenide films and glasses, this method's mean error, and its root-mean-square error in a change, were: density 3% low and 4% (32 cases, and 1 with no value); Young's modulus 14% low and 20% (32 cases); index 7% high and 11% (18 cases); dielectric constant κ 4% high and 24% (8 cases, and 2 with no value); Tauc gap 22% low and 29% (27 cases). Over amorphous materials of all sorts, they were 1% high and 2% for 50 bond lengths, and 1% high and 13% for 53 coordination numbers. Between like materials the Tauc gap did no better than predicting no change. There were too few cases to judge dielectric constant κ. No formation energy or thermal conductivity was compared.", "properties": {"density": {"bar": "met", "least_change_taken_as_resolved": "10%"}, "Young's modulus": {"bar": "missed, with an error in a change of 20%, against a bar of 13% and 44% for predicting no change", "least_change_taken_as_resolved": "22%"}, "refractive index": {"bar": "missed, with an error in a change of 11%, against a bar of 3.5% and 22% for predicting no change", "least_change_taken_as_resolved": "13%"}, "mean bond length": {"bar": "missed, with an error in a change of 2.7% among films, against a bar of 2% and 22% for predicting no change", "least_change_taken_as_resolved": "4%"}, "mean coordination number": {"bar": "missed, with an error in a change of 13% (15% among films), against a bar of 10% and 69% for predicting no change", "least_change_taken_as_resolved": "17%"}}, "failed": {"Tauc gap, between like materials": "an error in a change of 29%, against a bar of 9% and 24% for predicting no change"}}, "atoms_in_the_cell": {"Ga": 26, "Sb": 20, "Te": 54}, "density_g_per_cm3": 5.548, "youngs_modulus_gpa": 28.383, "mean_coordination": 3.02, "mean_bond_length_angstrom": 2.736, "formation_energy_ev_per_atom": -0.182, "static_dielectric_constant": 24.183, "refractive_index": 3.978, "tauc_gap_ev": 0.805, "bulk_modulus_gpa": 21.411, "shear_modulus_gpa": 11.095, "electronic_dielectric_constant": 13.358, "hse06_gap_between_levels_at_gamma_ev": 1.007, "failures": [], "structure_from_the_learned_potential": {"cubic_cell_side_angstrom": 14.825, "positions_angstrom": {"Ga": [[14.716, 6.135, 10.072], [6.537, 12.112, 2.461], [1.219, 9.677, 10.438], [6.329, 4.492, 11.031], [3.639, 2.936, 0.902], [12.65, 13.12, 4.072], [6.431, 6.443, 3.719], [0.332, 10.974, 14.131], [12.841, 5.065, 3.088], [6.268, 6.082, 7.608], [6.288, 0.434, 14.689], [3.198, 5.17, 4.56], [10.927, 1.982, 4.197], [12.125, 9.714, 5.973], [2.458, 1.179, 6.512], [9.289, 7.778, 5.259], [9.361, 0.146, 1.387], [1.215, 2.909, 3.055], [6.109, 5.582, 14.71], [9.447, 13.125, 4.744], [6.575, 1.957, 8.031], [6.635, 8.778, 14.588], [13.221, 2.817, 10.684], [12.353, 9.05, 11.787], [2.938, 13.65, 1.187], [2.357, 7.482, 7.321]], "Sb": [[9.72, 4.797, 9.379], [0.94, 0.089, 13.007], [9.248, 11.763, 12.715], [13.534, 8.705, 1.849], [3.786, 13.304, 9.418], [3.364, 11.852, 5.397], [9.836, 10.379, 8.825], [5.42, 13.192, 7.019], [14.019, 14.144, 8.42], [4.214, 7.524, 10.69], [13.581, 12.678, 10.918], [9.699, 7.733, 1.497], [9.827, 1.014, 10.743], [14.756, 9.719, 5.761], [7.933, 14.693, 8.857], [6.556, 11.727, 11.477], [5.808, 0.017, 10.844], [14.744, 4.474, 14.355], [12.324, 3.697, 12.969], [0.916, 12.039, 7.34]], "Te": [[8.712, 3.615, 11.793], [3.134, 1.049, 2.677], [14.456, 11.318, 3.347], [8.031, 10.754, 0.696], [0.339, 13.441, 0.605], [1.437, 13.917, 5.109], [14.501, 6.929, 3.823], [11.481, 2.344, 8.734], [1.458, 7.453, 11.779], [9.725, 9.116, 11.367], [1.805, 0.568, 9.088], [10.132, 2.523, 1.745], [5.544, 4.128, 4.495], [9.066, 0.732, 5.549], [13.012, 0.745, 12.583], [8.977, 5.776, 3.423], [10.83, 7.799, 7.416], [3.951, 11.526, 2.407], [11.978, 6.19, 0.784], [4.212, 14.04, 13.757], [10.618, 12.854, 2.32], [14.643, 6.993, 7.607], [2.435, 5.031, 1.951], [6.258, 3.076, 0.724], [7.246, 6.776, 9.966], [6.67, 8.062, 5.848], [3.139, 9.658, 8.642], [10.699, 12.944, 10.332], [0.672, 3.668, 9.909], [7.974, 4.066, 7.136], [8.622, 14.718, 13.623], [8.257, 6.778, 13.806], [4.45, 5.324, 12.71], [4.908, 9.676, 12.829], [6.846, 14.722, 2.396], [11.759, 4.221, 5.262], [12.542, 10.643, 13.845], [11.454, 12.311, 6.412], [5.146, 7.438, 1.575], [7.424, 11.506, 4.839], [13.829, 2.807, 1.698], [6.977, 10.544, 8.946], [2.065, 2.689, 13.521], [10.675, 9.463, 3.761], [5.063, 1.03, 6.001], [13.549, 10.093, 9.574], [12.445, 6.43, 11.418], [1.317, 3.487, 5.646], [3.77, 5.486, 8.313], [4.826, 2.634, 9.897], [3.111, 7.752, 4.878], [1.26, 8.961, 0.629], [1.687, 11.711, 11.977], [13.274, 0.743, 4.519]]}}, "structure_relaxed_by_dft": {"cubic_cell_side_angstrom": 14.939, "positions_angstrom": {"Ga": [[0.014, 6.117, 10.15], [6.527, 12.204, 2.173], [1.314, 9.677, 10.685], [6.394, 4.498, 11.168], [3.728, 3.02, 0.933], [12.682, 13.276, 4.043], [6.454, 6.391, 3.889], [0.38, 11.106, 14.297], [12.905, 5.132, 3.052], [6.206, 6.126, 7.779], [6.391, 0.556, 14.739], [3.189, 5.2, 4.678], [10.952, 2.033, 4.118], [12.173, 9.813, 5.883], [2.45, 1.235, 6.552], [9.238, 7.854, 5.409], [9.398, 0.215, 1.364], [1.243, 2.982, 3.02], [6.221, 5.668, 14.886], [9.407, 13.211, 4.633], [6.53, 1.935, 8.271], [6.656, 8.877, 14.643], [13.278, 2.835, 10.975], [12.51, 9.187, 12.013], [3.08, 13.884, 1.046], [2.509, 7.486, 7.493]], "Sb": [[9.722, 4.787, 9.371], [0.867, 0.146, 13.087], [9.319, 12.033, 12.56], [13.574, 8.875, 1.912], [3.845, 13.281, 9.551], [2.952, 12.077, 5.611], [10.302, 10.305, 8.949], [5.222, 13.203, 7.032], [14.423, 14.101, 8.305], [4.276, 7.57, 11.174], [13.712, 12.841, 10.939], [9.481, 7.595, 1.752], [9.881, 0.985, 10.695], [14.835, 9.81, 5.792], [8.057, 14.772, 8.745], [6.801, 11.457, 11.175], [6.19, 14.324, 10.925], [14.916, 4.637, 14.534], [12.395, 4.216, 13.051], [1.019, 11.67, 7.768]], "Te": [[8.847, 3.609, 11.803], [3.178, 1.142, 2.651], [14.543, 11.494, 3.432], [8.131, 10.899, 0.408], [0.434, 13.621, 0.603], [1.376, 14.31, 5.062], [14.607, 6.955, 3.748], [11.599, 2.424, 8.875], [1.459, 7.386, 12.002], [9.867, 9.228, 11.567], [1.938, 0.504, 9.162], [10.177, 2.614, 1.659], [5.501, 4.078, 4.618], [9.131, 0.731, 5.473], [13.077, 0.711, 12.722], [8.998, 5.673, 3.794], [11.008, 7.831, 7.392], [3.986, 11.659, 2.001], [11.869, 6.392, 0.87], [4.227, 14.565, 13.705], [10.672, 13.013, 2.239], [14.874, 7.104, 7.737], [2.513, 5.118, 1.993], [6.354, 3.175, 0.788], [7.272, 6.816, 10.108], [6.599, 8.095, 5.955], [3.307, 9.609, 8.93], [10.918, 13.113, 10.171], [0.608, 3.603, 10.012], [7.828, 4.051, 7.203], [8.729, 0.025, 13.675], [8.315, 6.891, 13.915], [4.543, 5.244, 12.949], [4.514, 9.49, 13.328], [6.877, 14.822, 2.305], [11.882, 4.23, 5.238], [12.692, 10.797, 14.047], [11.42, 12.404, 6.32], [5.34, 7.473, 1.718], [7.343, 11.629, 4.609], [13.924, 2.885, 1.676], [7.582, 10.781, 8.483], [2.0, 2.76, 13.681], [10.553, 9.534, 3.783], [5.07, 0.98, 6.169], [13.765, 10.098, 9.775], [12.57, 6.527, 11.383], [1.276, 3.537, 5.65], [3.763, 5.408, 8.384], [4.963, 2.566, 10.229], [3.096, 7.783, 4.988], [1.182, 9.053, 0.723], [1.778, 11.755, 12.182], [13.267, 0.816, 4.393]]}}, "run_times": ["melt and quench on a learned NEP in LAMMPS, and an anneal on PET-MAD-S 1.6, 6 runs (100 atoms): 860 to 1,133 s each on 4 vCPUs (AMD EPYC).", "r²SCAN+rVV10 relaxation in VASP, 6 runs (100 atoms): 649 to 1,509 s each on 16 vCPUs (AMD EPYC).", "r²SCAN response to a field in VASP, 4 runs (100 atoms): 1,220 to 4,271 s each on 16 vCPUs (Intel Xeon).", "r²SCAN+rVV10 elastic constants in VASP, 6 runs (100 atoms): 759 to 1,024 s each on 16 vCPUs (AMD EPYC, Intel Xeon).", "HSE06 levels in VASP, 4 runs (100 atoms): 206 to 268 s each on 16 vCPUs (AMD EPYC, Intel Xeon).", "r²SCAN optical spectrum in VASP, 4 runs (100 atoms): 413 to 1,109 s each on 16 vCPUs (AMD EPYC, Intel Xeon).", "r²SCAN+rVV10 force constants in VASP, 3 runs (100 atoms): 617 to 746 s each on 16 vCPUs (AMD EPYC, Intel Xeon)."]}